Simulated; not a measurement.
{"material": "amorphous Si₃₀Zr₂₇Hf₂₄Al₁₉ oxynitride with 31% N", "nominal_atomic_percent": {"Al": 7.17, "Hf": 9.06, "N": 19.3, "O": 42.96, "Si": 11.32, "Zr": 10.19}, "how_its_cells_were_made": "The learned potential PET-MAD-S 1.6 cooled 6 melts of about 98 atoms (starting temperature 4300 to 4500 K) at 95 to 99 K/ps, with its pressure corrected to DFT's, to 45% of their starting temperature, and then to 300 K in a few ps. VASP, in r²SCAN+rVV10 without spin, then relaxed each glass's atoms and volume at 0 K. Springs kept the hot anions from pairing. So fast a quench leaves more disorder than a real glass has, and the composition may really crystallise or unmix.", "cell": "Number 3 of 6. One cell's values scatter about the glass's.", "atoms_in_the_cell": {"Al": 7, "Hf": 9, "N": 19, "O": 42, "Si": 11, "Zr": 10}, "structure": {"method": "A learned potential's quench, last relaxed in r²SCAN+rVV10 by our DFT code.", "cubic_cell_side_angstrom": 10.601, "positions_angstrom": {"Al": [[1.19, 5.98, 9.62], [6.74, 7.32, 9.2], [4.83, 2.57, 1.44], [6.51, 9.62, 7.54], [8.32, 10.54, 5.07], [9.69, 7.12, 7.72], [1.62, 4.09, 4.03]], "Hf": [[7.08, 7.87, 2.44], [7.42, 2.56, 3.72], [6.88, 7.54, 5.55], [5.24, 10.24, 0.27], [8.78, 4.61, 8.77], [3.22, 2.91, 9.49], [9.65, 8.26, 10.37], [6.33, 2.45, 7.02], [4.16, 6.2, 3.78]], "N": [[0.18, 5.67, 8.1], [2.82, 4.49, 7.68], [0.02, 7.02, 4.31], [0.8, 4.44, 5.62], [3.42, 4.3, 4.41], [0.97, 4.27, 2.33], [3.78, 8.83, 0.4], [5.68, 3.35, 2.83], [2.19, 6.74, 6.44], [7.68, 6.44, 3.99], [6.81, 3.88, 8.23], [8.56, 1.71, 2.25], [0.85, 2.13, 7.36], [1.0, 9.08, 0.2], [5.27, 5.95, 9.33], [9.77, 0.68, 8.67], [9.44, 10.12, 0.83], [4.23, 2.25, 7.58], [1.05, 2.23, 4.33]], "O": [[10.39, 8.6, 8.23], [1.2, 9.05, 5.55], [7.9, 9.28, 9.1], [9.87, 3.23, 9.6], [8.46, 6.78, 9.02], [2.4, 0.5, 6.27], [7.65, 9.39, 6.21], [10.08, 0.33, 5.55], [9.09, 7.67, 1.89], [10.6, 6.58, 0.05], [6.0, 3.49, 5.31], [8.64, 9.13, 3.88], [5.86, 8.58, 4.04], [3.14, 3.01, 1.22], [6.41, 7.82, 0.29], [1.52, 1.91, 9.85], [2.6, 7.14, 9.46], [5.04, 6.39, 5.65], [2.08, 4.62, 10.31], [2.69, 7.4, 3.93], [2.33, 9.64, 8.57], [3.27, 5.66, 1.76], [5.14, 3.43, 10.44], [5.29, 9.7, 8.85], [4.06, 1.03, 9.88], [3.17, 10.08, 3.57], [9.2, 3.59, 3.99], [8.96, 4.15, 6.71], [0.44, 9.26, 2.89], [1.0, 0.85, 2.04], [7.4, 0.89, 10.47], [8.62, 6.82, 6.41], [4.93, 0.87, 1.84], [4.13, 1.82, 4.71], [8.05, 1.82, 5.71], [5.42, 6.69, 2.28], [7.1, 0.76, 7.96], [5.16, 10.24, 6.31], [6.86, 0.62, 4.08], [6.93, 9.86, 1.72], [7.53, 4.8, 10.46], [6.17, 7.76, 7.55]], "Si": [[6.16, 4.48, 9.68], [2.3, 4.41, 1.33], [2.41, 8.76, 9.99], [9.84, 8.16, 3.3], [0.41, 10.07, 1.38], [0.18, 2.04, 8.95], [1.4, 5.3, 6.95], [8.1, 0.37, 1.32], [4.76, 3.27, 4.23], [8.2, 0.3, 9.12], [1.51, 7.52, 5.07]], "Zr": [[3.89, 0.2, 7.85], [4.98, 10.49, 4.18], [10.02, 2.59, 5.89], [0.57, 10.29, 7.29], [10.5, 2.52, 2.53], [9.23, 5.54, 4.92], [4.0, 6.22, 7.43], [1.49, 0.11, 4.22], [4.45, 6.9, 0.47], [2.63, 2.68, 6.22]]}}, "density": {"method": "The volume that VASP's r²SCAN+rVV10 gave after the learned potential's quench.", "known_error": "It was 4% from the measured density (root mean square) in 45 oxide glasses and dense films.", "g_per_cm3": 5.51}, "thermal_conductivity": {"method": "Calculated by the harmonic theory of Allen and Feldman, in r²SCAN+rVV10 without spin, by our plane-wave PAW DFT code. That relaxed the cell's atoms again at its volume, to 0.003 eV/Å, and found its force constants by perturbation theory, at 500 eV and Γ. They were interpolated to 4×4×4 wavevectors, with the long-ranged forces of the Born charges. A mode's diffusivity sums its couplings to the others by the heat flux, and we gave that sum's delta function a Gaussian's standard deviation of 1.4 meV, which is four spacings of the lower half of the modes. The modes have Bose–Einstein statistics, and the structure is frozen at every temperature. Anharmonicity, the long free paths of sound waves, any electrons' heat and a film's interfaces are left out.", "known_error": "It usually reads low, and it failed its check on films. For about 55 bulk oxide glasses at room temperature, it gave a median 0.8 of the measured value, and 0.65 to 1.1 for eight in ten. About a quarter of those were measured as diffusivities, which we multiplied by our own heat capacities. For 19 oxide and nitride films the median was 0.8 too, but that range was 0.5 to 1.6, and it predicted the changes between one laboratory's films no better than assuming none. In–Zn and In–Ga–Zn oxides read 0.45 to 0.75, and no oxide of Hf or Zr could be checked. Other temperatures are nearly unchecked, and the cold values can be much lower still, as Si₃N₄'s was at 100 K.", "at_300_k_w_per_m_k": 0.811, "along_x_y_and_z_at_300_k_w_per_m_k": [0.853, 0.762, 0.818], "by_temperature_w_per_m_k": {"100 K": 0.359, "150 K": 0.522, "200 K": 0.648, "250 K": 0.741, "300 K": 0.811, "400 K": 0.902, "500 K": 0.956, "600 K": 0.989}}, "dielectric_response": {"method": "Perturbation theory in r²SCAN+rVV10 by our DFT code, on a shifted 2×2×2 mesh, with the ions' part from the harmonic modes at Γ. One soft mode can dominate that part in a cell.", "known_error": "These weren't themselves checked against measurements. In 356 oxide cells both constants were a median 2% above those of a method in VASP, whose static constant erred by about 25% against measured oxides. That one was 1.6 to 1.8 times too high for five of nine films with much La or Zr, and only 0.4 to 0.6 of the four highest measured constants, those of Nb₂O₅, SrTa₂O₆, LaLuO₃ and a bismuth borate.", "electronic_dielectric_constant": 4.33, "static_dielectric_constant": 16.8, "mean_born_charges_e": {"Al": 2.91, "Hf": 4.76, "N": -2.67, "O": -2.29, "Si": 3.38, "Zr": 4.66}}, "run_times": ["r²SCAN+rVV10 relaxation, perturbation theory with a field and Allen–Feldman sums in our DFT code (98 atoms): 558 s on 16 vCPUs (AMD EPYC)."]}